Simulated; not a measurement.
{"material": "amorphous Be₀.₇Si₀.₃O₁.₃ on monolayer WS₂", "family": "amorphous insulators on monolayer channels", "design": {"channel": "WS2", "host": "Be", "guest": "Si", "share": 0.3, "nitrogen": 0}, "what": "one periodic stack of amorphous Be₀.₇Si₀.₃O₁.₃ and monolayer WS₂, with two interfaces", "formula": "Be45W12H8O87S24Si19", "method": "A stack is periodic, with one perfect trigonal prismatic sheet of 12 formula units between the two faces of a film of the insulator. The film was melted and quenched alone by the learned potential PET-MAD, with every mass set to 25 u, and four hydrogens on each face, which extra anions balance (two H₂O in an oxide). Restraints kept it within 21 Å, the anions apart, and each hydrogen on an anion near its face. That potential, with D3's dispersion, laid the sheet on the film and set the stack's height. Then r²SCAN+rVV10 relaxed its atoms for up to about eight steps at Γ, and r²SCAN at one other k-point lined up the sheet and the film's middle by the potentials at their atoms. The insulator's edges are medians over 6 cells of the glass alone, which PET-MAD quenched and r²SCAN relaxed. They are from PBE0 with 1/ε∞ of exact exchange, in one snapshot of PET-MAD's zero-point and 300 K vibrations. The sheet is cut from the 2H crystal, as r²SCAN+rVV10 relaxes that. Its edges are the free sheet's in HSE06, each moved as spin–orbit coupling moves r²SCAN's. The code is our DFT code, but for the crystal, the spin–orbit shifts and the glass's ε∞, which are VASP's.", "check_against_measurements": {"summary": "This method failed its check, against 20 barriers for holes by photoemission on MoS₂ and WS₂ of one or more layers. A change of insulator was 1.31 eV off (root mean square), where 0.5 was allowed and predicting no change gives 1.28. The values were 1.0 eV off, and the worst, one each of TiO₂ and ZnO, 2.5 eV. Three changes of channel on silica were 0.95 eV off, against 0.57. Six conduction edges by internal photoemission were from 0.4 eV too low to 1.4 eV too high. These figures are from before hydrogen was tethered to the anions in the melt. The channel's gap, which the barrier for electrons subtracts, is unchecked, as are the density, the permittivity and the bonds.", "properties": {}}, "caveats": ["The barriers rest on the dipoles of the film's faces, which the potential and the assumed amount of hydrogen set, and the standard errors leave that out. The potential feels no long-range field, and nothing keeps a film unpolarised. So a stack's barriers are for the film's middle, between faces whose own can differ by 2 eV. An insulator that is grown on a sheet may meet it quite differently, and its screening of the sheet's gap isn't included.", "A stack has a gap if r²SCAN gives it over 0.3 eV at its one k-point. The others are averaged in, and the mean is unsound if they are the majority.", "By our own rule, a cell is partly crystallised if its cations' strongest Bragg peak is over half a perfect crystal's. Glassy ones have 0.15 to 0.4 of it, and some lie between.", "The hybrid's gaps of these glasses can miss those of real films by about 2 eV either way. Silica's is 9.9 eV against a measured 8.9 (Afanas'ev and Stesmans, 2000).", "The quick quench leaves defects in some films, such as molecules of water, or silicon with under four anions."], "this_stack": {"electron_barrier_ev": 3.12, "hole_barrier_ev": 3.346, "r2scan_gap_at_one_k_point_ev": 2.48}, "mean_of_all_stacks": {"electron_barrier_ev": 2.734, "hole_barrier_ev": 3.732, "percent_with_a_gap": 100.0}, "partly_crystallised": false, "strongest_bragg_peak_of_the_cations": 0.164, "closest_pair_across_without_hydrogen": {"atoms": "S–O", "angstrom": 2.95}, "hydrogens_on_no_anion": 0, "oxygens_with_two_or_more_hydrogens": 0, "silicons_with_under_four_anions": 0, "quench_ps": 15.3, "structure_from_learned_potential": {"lattice_angstrom": [[10.97, 0.0, 0.0], [-5.485, 9.5, 0.0], [0.0, 0.0, 26.754]], "sites_fractional": [["W", 0.1569, 0.6672, 0.0612], ["S", 0.8232, 0.3346, 0.0025], ["S", 0.8222, 0.3334, 0.1195], ["W", 0.3226, 0.0007, 0.0608], ["S", 0.9873, 0.6674, 0.0045], ["S", 0.9899, 0.6693, 0.1181], ["W", 0.1564, 0.1677, 0.0611], ["S", 0.822, 0.8334, 0.0029], ["S", 0.8218, 0.8343, 0.1198], ["W", 0.3225, 0.5004, 0.0612], ["S", 0.9894, 0.1673, 0.0027], ["S", 0.9892, 0.1672, 0.1195], ["W", 0.4893, 0.8336, 0.061], ["S", 0.1556, 0.5008, 0.0028], ["S", 0.1557, 0.501, 0.1196], ["W", 0.4887, 0.3333, 0.0607], ["S", 0.1555, 0.0005, 0.0026], ["S", 0.1565, 0.0015, 0.1196], ["W", 0.6555, 0.6672, 0.0614], ["S", 0.3225, 0.3343, 0.0024], ["S", 0.3234, 0.3343, 0.1195], ["W", 0.8222, 0.0004, 0.0611], ["S", 0.4894, 0.6668, 0.0028], ["S", 0.4893, 0.6674, 0.1197], ["W", 0.6561, 0.1668, 0.0607], ["S", 0.3218, 0.8333, 0.0025], ["S", 0.3228, 0.8344, 0.1194], ["W", 0.821, 0.4988, 0.0614], ["S", 0.4895, 0.1672, 0.0022], ["S", 0.4895, 0.1674, 0.1191], ["W", 0.9889, 0.8364, 0.0614], ["S", 0.6564, 0.5012, 0.0028], ["S", 0.655, 0.4994, 0.1192], ["W", 0.9892, 0.3338, 0.0611], ["S", 0.6559, 0.0, 0.0024], ["S", 0.6556, 0.0004, 0.1193], ["Be", 0.8567, 0.1229, 0.523], ["O", 0.1364, 0.8345, 0.8253], ["O", 0.4313, 0.8413, 0.5291], ["O", 0.5691, 0.7289, 0.547], ["O", 0.7663, 0.3887, 0.4376], ["O", 0.5903, 0.0408, 0.4348], ["Be", 0.9723, 0.3512, 0.3061], ["Be", 0.5927, 0.6465, 0.7777], ["Be", 0.3868, 0.6551, 0.5362], ["Be", 0.693, 0.1047, 0.2899], ["O", 0.7388, 0.3794, 0.705], ["Be", 0.9132, 0.764, 0.4473], ["O", 0.0657, 0.6801, 0.9061], ["O", 0.0004, 0.4481, 0.6744], ["O", 0.8626, 0.2075, 0.4752], ["Si", 0.271, 0.9078, 0.7883], ["O", 0.6487, 0.1429, 0.7641], ["Be", 0.2251, 0.2854, 0.8203], ["O", 0.9024, 0.594, 0.6323], ["Be", 0.7759, 0.6875, 0.5281], ["O", 0.9627, 0.6572, 0.4397], ["O", 0.3118, 0.4372, 0.6752], ["O", 0.7759, 0.0086, 0.4013], ["O", 0.9128, 0.3453, 0.7729], ["O", 0.3916, 0.8434, 0.2878], ["Be", 0.7944, 0.0127, 0.6702], ["O", 0.2694, 0.9394, 0.572], ["O", 0.5947, 0.0479, 0.3358], ["O", 0.2503, 0.2882, 0.5951], ["O", 0.2647, 0.8998, 0.6689], ["Be", 0.8158, 0.3917, 0.292], ["O", 0.8162, 0.7205, 0.6891], ["Si", 0.4178, 0.9661, 0.328], ["O", 0.9831, 0.0473, 0.3427], ["O", 0.8654, 0.8161, 0.3983], ["O", 0.2322, 0.1384, 0.6732], ["O", 0.3549, 0.9148, 0.3829], ["Be", 0.8842, 0.3548, 0.4708], ["O", 0.8148, 0.892, 0.2642], ["O", 0.2522, 0.0198, 0.7536], ["O", 0.3212, 0.5777, 0.4868], ["O", 0.0141, 0.0484, 0.445], ["O", 0.1219, 0.3537, 0.8299], ["O", 0.1208, 0.1146, 0.8129], ["O", 0.5265, 0.2751, 0.4935], ["Be", 0.2388, 0.4148, 0.5728], ["O", 0.0494, 0.4773, 0.4645], ["Be", 0.5152, 0.8464, 0.2599], ["Be", 0.7337, 0.0642, 0.4581], ["Be", 0.9606, 0.9383, 0.2909], ["Be", 0.8988, 0.0606, 0.5966], ["Be", 0.0705, 0.6319, 0.4688], ["Be", 0.6513, 0.0283, 0.3856], ["Si", 0.1767, 0.436, 0.4757], ["O", 0.7633, 0.7493, 0.7814], ["Si", 0.8596, 0.4458, 0.6603], ["O", 0.5175, 0.3845, 0.3587], ["O", 0.9969, 0.9612, 0.7289], ["O", 0.5368, 0.698, 0.6475], ["Be", 0.1485, 0.5134, 0.6931], ["O", 0.2371, 0.1701, 0.5042], ["O", 0.2663, 0.7868, 0.753], ["Si", 0.4558, 0.3702, 0.8144], ["O", 0.7942, 0.5626, 0.3652], ["O", 0.1862, 0.4819, 0.7464], ["Be", 0.4336, 0.9795, 0.4304], ["Be", 0.256, 0.102, 0.2957], ["O", 0.729, 0.892, 0.7124], ["Be", 0.95, 0.9732, 0.4994], ["O", 0.2573, 0.2191, 0.3287], ["O", 0.7013, 0.4345, 0.2818], ["O", 0.4883, 0.3504, 0.6553], ["O", 0.4883, 0.1323, 0.6932], ["O", 0.6494, 0.9974, 0.2474], ["Si", 0.3667, 0.1655, 0.4769], ["Be", 0.77, 0.1867, 0.6284], ["O", 0.0915, 0.3235, 0.3182], ["Be", 0.3717, 0.2644, 0.3688], ["Be", 0.8492, 0.7236, 0.3491], ["Be", 0.8493, 0.5312, 0.4118], ["O", 0.1374, 0.3441, 0.5291], ["Be", 0.0227, 0.6087, 0.2643], ["O", 0.3755, 0.0726, 0.304], ["O", 0.3429, 0.3679, 0.7723], ["O", 0.7408, 0.93, 0.6115], ["O", 0.6734, 0.6501, 0.3158], ["Be", 0.1229, 0.0367, 0.7648], ["O", 0.7667, 0.7111, 0.5917], ["O", 0.6554, 0.1801, 0.8618], ["O", 0.8052, 0.3783, 0.5226], ["O", 0.3212, 0.1882, 0.4211], ["Si", 0.6448, 0.7648, 0.6011], ["Be", 0.1759, 0.1931, 0.4469], ["Si", 0.5605, 0.1477, 0.8117], ["O", 0.8756, 0.6156, 0.8361], ["O", 0.591, 0.5332, 0.8147], ["Si", 0.3256, 0.8075, 0.6958], ["O", 0.9776, 0.4934, 0.3028], ["Be", 0.3674, 0.591, 0.6412], ["O", 0.7322, 0.1148, 0.677], ["O", 0.5392, 0.726, 0.2505], ["Be", 0.8223, 0.3088, 0.5666], ["Si", 0.3251, 0.3041, 0.6502], ["O", 0.7703, 0.327, 0.6178], ["Si", 0.9083, 0.9833, 0.3963], ["Be", 0.5854, 0.0635, 0.7066], ["O", 0.4879, 0.645, 0.7424], ["Si", 0.0695, 0.4394, 0.7901], ["Si", 0.3025, 0.8762, 0.5239], ["O", 0.4955, 0.8882, 0.7005], ["O", 0.7275, 0.9742, 0.5047], ["O", 0.1196, 0.0041, 0.2671], ["Be", 0.0594, 0.0328, 0.6684], ["O", 0.4166, 0.9956, 0.8186], ["O", 0.3564, 0.0074, 0.4789], ["Si", 0.833, 0.8367, 0.7301], ["Be", 0.7588, 0.6256, 0.8148], ["O", 0.907, 0.5564, 0.2213], ["Be", 0.1112, 0.1955, 0.3317], ["Be", 0.1895, 0.9018, 0.6195], ["Si", 0.6854, 0.7314, 0.2597], ["Si", 0.8869, 0.731, 0.6353], ["Be", 0.1493, 0.2031, 0.5446], ["Be", 0.3431, 0.487, 0.7356], ["O", 0.3462, 0.3152, 0.8596], ["O", 0.9817, 0.075, 0.5448], ["Be", 0.3231, 0.061, 0.6958], ["O", 0.9559, 0.79, 0.3079], ["Si", 0.652, 0.4944, 0.3309], ["Be", 0.5591, 0.7786, 0.7034], ["Be", 0.5687, 0.2905, 0.6826], ["Be", 0.0895, 0.8537, 0.2767], ["O", 0.7022, 0.5457, 0.5036], ["O", 0.1781, 0.331, 0.4339], ["Be", 0.7631, 0.5422, 0.2362], ["O", 0.0345, 0.8793, 0.6309], ["O", 0.146, 0.7571, 0.2578], ["O", 0.3206, 0.566, 0.5859], ["Si", 0.6905, 0.3995, 0.4901], ["O", 0.8886, 0.8137, 0.4987], ["O", 0.8406, 0.1797, 0.578], ["O", 0.8161, 0.2517, 0.2933], ["O", 0.1694, 0.7422, 0.503], ["Be", 0.5847, 0.8695, 0.5234], ["O", 0.2746, 0.6548, 0.671], ["O", 0.5241, 0.2728, 0.8017], ["Be", 0.7779, 0.2851, 0.7443], ["Si", 0.0374, 0.6723, 0.8463], ["O", 0.7118, 0.6363, 0.22], ["O", 0.9575, 0.0817, 0.6512], ["O", 0.0925, 0.5739, 0.822], ["H", 0.7275, 0.9776, 0.2426], ["H", 0.1817, 0.4076, 0.3217], ["H", 0.2471, 0.7867, 0.2673], ["H", 0.9438, 0.6104, 0.1907], ["H", 0.6167, 0.1898, 0.8928], ["H", 0.1603, 0.7384, 0.918], ["H", 0.1449, 0.077, 0.8413], ["H", 0.0767, 0.332, 0.8621]]}, "structure_after_r2scan": {"lattice_angstrom": [[10.97, 0.0, 0.0], [-5.485, 9.5, 0.0], [0.0, 0.0, 26.754]], "sites_fractional": [["W", 0.0886, 0.6852, 0.0586], ["S", 0.7553, 0.3522, 0.0003], ["S", 0.7543, 0.3513, 0.1177], ["W", 0.2551, 0.019, 0.0588], ["S", 0.9204, 0.6859, 0.0008], ["S", 0.9221, 0.6872, 0.1164], ["W", 0.0888, 0.1857, 0.0591], ["S", 0.7549, 0.8524, 0.0004], ["S", 0.7548, 0.8523, 0.1181], ["W", 0.2556, 0.5187, 0.0591], ["S", 0.9218, 0.1854, 0.0005], ["S", 0.9219, 0.1853, 0.1179], ["W", 0.4224, 0.8521, 0.059], ["S", 0.0886, 0.5176, 0.0006], ["S", 0.0891, 0.5189, 0.1176], ["W", 0.4217, 0.3519, 0.0585], ["S", 0.0885, 0.0193, 0.0002], ["S", 0.0891, 0.0194, 0.1178], ["W", 0.5887, 0.6854, 0.0591], ["S", 0.2548, 0.3521, 0.0001], ["S", 0.2558, 0.3521, 0.1177], ["W", 0.7549, 0.0187, 0.0592], ["S", 0.4221, 0.6852, 0.0004], ["S", 0.4223, 0.6857, 0.1178], ["W", 0.5882, 0.1851, 0.0589], ["S", 0.256, 0.8524, 0.0005], ["S", 0.2552, 0.8521, 0.1174], ["W", 0.754, 0.5182, 0.0591], ["S", 0.422, 0.1853, 1.0], ["S", 0.4216, 0.1853, 0.1175], ["W", 0.9217, 0.8538, 0.059], ["S", 0.5885, 0.519, 0.0001], ["S", 0.5869, 0.5176, 0.1174], ["W", 0.9218, 0.3519, 0.0592], ["S", 0.5889, 0.0187, 0.0002], ["S", 0.588, 0.0188, 0.1177], ["Be", 0.871, 0.119, 0.524], ["O", 0.1493, 0.8283, 0.8273], ["O", 0.448, 0.838, 0.5304], ["O", 0.5844, 0.7236, 0.5477], ["O", 0.7833, 0.3848, 0.4385], ["O", 0.6086, 0.0385, 0.4351], ["Be", 0.9917, 0.3428, 0.3005], ["Be", 0.6048, 0.6412, 0.7787], ["Be", 0.4025, 0.6504, 0.5371], ["Be", 0.7073, 0.0974, 0.2892], ["O", 0.7523, 0.375, 0.7061], ["Be", 0.9304, 0.7601, 0.4481], ["O", 0.0612, 0.6749, 0.9085], ["O", 0.013, 0.4384, 0.6746], ["O", 0.8791, 0.2043, 0.4763], ["Si", 0.2824, 0.9011, 0.7898], ["O", 0.6636, 0.1403, 0.7646], ["Be", 0.2371, 0.283, 0.8215], ["O", 0.918, 0.5893, 0.6341], ["Be", 0.7914, 0.6837, 0.5283], ["O", 0.9797, 0.6531, 0.4403], ["O", 0.3223, 0.4323, 0.6767], ["O", 0.7941, 0.0045, 0.4024], ["O", 0.9271, 0.3485, 0.7752], ["O", 0.4085, 0.8346, 0.2895], ["Be", 0.8068, 0.0071, 0.6703], ["O", 0.2843, 0.9346, 0.5731], ["O", 0.612, 0.0408, 0.336], ["O", 0.2637, 0.2839, 0.5967], ["O", 0.2775, 0.8943, 0.67], ["Be", 0.8365, 0.3858, 0.2892], ["O", 0.8271, 0.7152, 0.6891], ["Si", 0.4341, 0.958, 0.3291], ["O", 0.002, 0.0436, 0.3436], ["O", 0.8837, 0.8118, 0.3989], ["O", 0.2445, 0.1335, 0.6751], ["O", 0.372, 0.9089, 0.3844], ["Be", 0.9021, 0.3519, 0.4718], ["O", 0.8314, 0.8874, 0.2658], ["O", 0.2655, 0.0137, 0.755], ["O", 0.3387, 0.5742, 0.4875], ["O", 0.0329, 0.0447, 0.4458], ["O", 0.1346, 0.3506, 0.8336], ["O", 0.1314, 0.1171, 0.8097], ["O", 0.5449, 0.2705, 0.4954], ["Be", 0.2532, 0.4108, 0.5739], ["O", 0.0667, 0.4736, 0.4653], ["Be", 0.5305, 0.8392, 0.2601], ["Be", 0.7509, 0.0605, 0.4586], ["Be", 0.9778, 0.9336, 0.2915], ["Be", 0.9156, 0.0552, 0.5975], ["Be", 0.0874, 0.6279, 0.4694], ["Be", 0.6696, 0.0243, 0.3859], ["Si", 0.1941, 0.4325, 0.4762], ["O", 0.7751, 0.7437, 0.7819], ["Si", 0.8731, 0.4394, 0.6613], ["O", 0.541, 0.3747, 0.358], ["O", 0.0101, 0.952, 0.7295], ["O", 0.5502, 0.6943, 0.6482], ["Be", 0.1605, 0.5048, 0.6947], ["O", 0.255, 0.1667, 0.5054], ["O", 0.2749, 0.7789, 0.7542], ["Si", 0.4674, 0.3639, 0.815], ["O", 0.8157, 0.5578, 0.3644], ["O", 0.198, 0.4777, 0.7489], ["Be", 0.4515, 0.9759, 0.4314], ["Be", 0.2744, 0.0969, 0.2963], ["O", 0.7422, 0.8876, 0.713], ["Be", 0.9701, 0.9702, 0.5004], ["O", 0.2773, 0.2141, 0.3298], ["O", 0.7254, 0.4328, 0.2802], ["O", 0.5006, 0.3466, 0.6573], ["O", 0.5014, 0.1278, 0.6942], ["O", 0.6611, 0.9917, 0.2458], ["Si", 0.3851, 0.1624, 0.4782], ["Be", 0.78, 0.1799, 0.6281], ["O", 0.1108, 0.3152, 0.3135], ["Be", 0.3928, 0.2593, 0.3692], ["Be", 0.872, 0.7201, 0.3499], ["Be", 0.8668, 0.5268, 0.4122], ["O", 0.1543, 0.3404, 0.5296], ["Be", 0.0457, 0.6063, 0.2588], ["O", 0.3913, 0.0636, 0.3046], ["O", 0.355, 0.3623, 0.7728], ["O", 0.7569, 0.9243, 0.6117], ["O", 0.6899, 0.6421, 0.3152], ["Be", 0.1378, 0.0333, 0.7645], ["O", 0.7804, 0.704, 0.5922], ["O", 0.6693, 0.1742, 0.8617], ["O", 0.825, 0.3792, 0.5238], ["O", 0.3418, 0.1861, 0.4222], ["Si", 0.6594, 0.759, 0.602], ["Be", 0.1945, 0.1898, 0.4473], ["Si", 0.5725, 0.141, 0.8122], ["O", 0.8876, 0.6065, 0.8328], ["O", 0.6031, 0.5264, 0.8146], ["Si", 0.3365, 0.8008, 0.6974], ["O", 0.9996, 0.4855, 0.295], ["Be", 0.3801, 0.5873, 0.6422], ["O", 0.741, 0.1055, 0.676], ["O", 0.556, 0.7199, 0.2503], ["Be", 0.8392, 0.3069, 0.5676], ["Si", 0.337, 0.2995, 0.6521], ["O", 0.7823, 0.3221, 0.6184], ["Si", 0.9267, 0.9793, 0.397], ["Be", 0.5984, 0.0587, 0.7072], ["O", 0.5003, 0.6401, 0.7434], ["Si", 0.0834, 0.4372, 0.7935], ["Si", 0.319, 0.8724, 0.525], ["O", 0.5066, 0.8824, 0.7024], ["O", 0.743, 0.9704, 0.5056], ["O", 0.1372, 0.0025, 0.2675], ["Be", 0.0725, 0.0277, 0.6698], ["O", 0.4308, 0.9876, 0.8188], ["O", 0.3744, 0.0039, 0.4802], ["Si", 0.845, 0.8309, 0.7306], ["Be", 0.7697, 0.6182, 0.8141], ["O", 0.9297, 0.5652, 0.2171], ["Be", 0.1304, 0.1895, 0.3307], ["Be", 0.2031, 0.8967, 0.6205], ["Si", 0.7029, 0.7268, 0.2597], ["Si", 0.9005, 0.7253, 0.636], ["Be", 0.1658, 0.1996, 0.5454], ["Be", 0.3557, 0.4828, 0.7372], ["O", 0.3588, 0.3144, 0.8605], ["O", 0.9985, 0.0711, 0.5459], ["Be", 0.3369, 0.0559, 0.6973], ["O", 0.9766, 0.7876, 0.3085], ["Si", 0.6731, 0.4887, 0.3299], ["Be", 0.5713, 0.774, 0.7046], ["Be", 0.5815, 0.2859, 0.6839], ["Be", 0.1089, 0.8519, 0.2766], ["O", 0.7177, 0.5427, 0.5031], ["O", 0.1961, 0.3272, 0.4348], ["Be", 0.7846, 0.5416, 0.2349], ["O", 0.0479, 0.8734, 0.6314], ["O", 0.1664, 0.7576, 0.2562], ["O", 0.3344, 0.5624, 0.5867], ["Si", 0.7082, 0.3967, 0.4909], ["O", 0.9067, 0.8104, 0.4997], ["O", 0.8554, 0.1764, 0.5786], ["O", 0.8325, 0.2439, 0.2922], ["O", 0.1868, 0.7383, 0.5037], ["Be", 0.6006, 0.8649, 0.524], ["O", 0.286, 0.6481, 0.6725], ["O", 0.5331, 0.2641, 0.8026], ["Be", 0.7911, 0.2865, 0.7475], ["Si", 0.047, 0.6664, 0.8482], ["O", 0.7315, 0.6347, 0.2193], ["O", 0.9713, 0.0769, 0.6524], ["O", 0.1095, 0.5693, 0.8278], ["H", 0.7394, 0.9745, 0.239], ["H", 0.2016, 0.3996, 0.3151], ["H", 0.2657, 0.7839, 0.2669], ["H", 0.9589, 0.6315, 0.1895], ["H", 0.6325, 0.1793, 0.8937], ["H", 0.1486, 0.7458, 0.9227], ["H", 0.1013, 0.0658, 0.8405], ["H", 0.1435, 0.3825, 0.8678]]}, "definitions": "The barrier for holes is the channel's valence edge less the insulator's, and that for electrons is the insulator's conduction edge less the channel's. By our own rule, the glass's valence edge passes over one filled level for every 20 anions, which in oxides usually puts it 0.2 to 0.7 eV under the highest, and with nitrogen can put it further. Its conduction edge passes over up to as many empty levels that are spread over fewer than ten atoms.", "run_times": ["r²SCAN and HSE06 on the channel in our DFT code, 2 runs (3 to 12 atoms): 22 to 28 s each on 16 vCPUs (AMD EPYC, Intel Xeon).", "melt, quench and vibrations of the glass with PET-MAD, 6 runs (138 atoms): 3,272 to 3,628 s each on 4 vCPUs (AMD EPYC).", "r²SCAN relaxation of the glass in our DFT code, 6 runs (138 atoms): 117 to 315 s each on 16 vCPUs (AMD EPYC).", "levels of the glass in our DFT code, once with HSE06 and twice with dielectric-dependent PBE0, 6 runs (138 atoms): 166 to 280 s each on 16 vCPUs (AMD EPYC, Intel Xeon).", "melt and quench of the film with PET-MAD, 16 runs (159 atoms): 1,668 to 4,202 s each on 4 vCPUs (AMD EPYC, Intel Xeon).", "relaxation of the sheet on the film with PET-MAD and D3, 16 runs (195 atoms): 290 to 954 s each on 4 vCPUs (AMD EPYC, Intel Xeon).", "r²SCAN+rVV10 relaxation of the stack in our DFT code, 16 runs (195 atoms): 58 to 148 s each on 16 vCPUs (AMD EPYC, Intel Xeon)."]}